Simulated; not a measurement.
{"material": "amorphous In₅₂Sn₄₈ oxide", "family": "amorphous oxide semiconductors", "design": {"base": "In", "second": "Sn", "second_percent": 48, "third": null, "third_percent": 0, "fourth": null, "fourth_percent": 0}, "nominal_atomic_percent": {"In": 18.98, "O": 63.5, "Sn": 17.52}, "method": "One cell of this glass, which learned potentials quenched from the melt and DFT then relaxed. One cell's values scatter about the glass's. Springs kept the hot anions from pairing. So fast a quench leaves more disorder than a real glass has, and the composition may really crystallise or unmix. VASP then calculated the cells in r²SCAN+rVV10 at one k-point, without spin. A cell counts as relaxed if no force is over 0.15 eV/Å. A learned potential proposes how the ions follow a strain or a field, and directions in which it slides are pinned. That can leave one cell's modulus a fifth too high. The moduli are Voigt's averages, an upper bound. Neighbours are counted within 1.32 times the cation's usual distance to its three nearest anions, and their means are over the cations. The mean bond length averages each kind of bond's median. The formation energy is from the elements' crystals and molecules, whose runs had their own cutoff and k-meshes, with no correction. The electrons' responses are plain r²SCAN's. ε∞ is from our DFT code, by perturbation theory on a 3×3×3 mesh, with the cells as VASP had relaxed them. The ions' part of κ is VASP's, with Born charges from a finite field at one k-point. The spectrum is VASP's, of independent electrons on a 3×3×3 mesh, with the empty bands raised by HSE06's shift. Tauc's line is fitted where α is 30,000 to 200,000 per cm, and no gap is given where it ends well below the cells' lowest transitions. The index is at 633 nm, from our DFT code's ε∞, with that spectrum's dispersion.", "check_against_measurements": {"summary": "Against measurements on dense films and bulk glasses of oxides and oxynitrides, this method's mean error, and its root-mean-square error in a change, were: density 1% low and 5% (45 cases); Young's modulus 18% low and 21% (29 cases); index 1% high and 3% (34 cases); dielectric constant κ 3% low and 37% (76 cases); Tauc gap 13% low and 23% (31 cases, and 1 with no value). Over amorphous materials of all sorts, they were 1% high and 2% for 50 bond lengths, and 1% high and 13% for 53 coordination numbers. No formation energy or thermal conductivity was compared. Those cases had ε∞ from VASP's finite field at one k-point, so the index and κ with our DFT code's ε∞ haven't been compared with measurements.", "properties": {"density": {"bar": "met", "least_change_taken_as_resolved": "12%"}, "Young's modulus": {"bar": "missed, with an error in a change of 21% (23% among films), against a bar of 11% and 64% for predicting no change", "least_change_taken_as_resolved": "26%"}, "refractive index": {"bar": "missed, with an error in a change of 4.1% among films, against a bar of 3.5% and 19% for predicting no change", "least_change_taken_as_resolved": "7%"}, "dielectric constant κ": {"bar": "missed, with an error in a change of 37% (45% among films), against a bar of 15% and 90% for predicting no change", "least_change_taken_as_resolved": "57%"}, "mean bond length": {"bar": "missed, with an error in a change of 2.7% among films, against a bar of 2% and 22% for predicting no change", "least_change_taken_as_resolved": "4%"}, "mean coordination number": {"bar": "missed, with an error in a change of 13% (15% among films), against a bar of 10% and 69% for predicting no change", "least_change_taken_as_resolved": "17%"}}}, "atoms_in_the_cell": {"In": 18, "O": 61, "Sn": 17}, "density_g_per_cm3": 6.804, "youngs_modulus_gpa": 123.345, "mean_coordination": 5.714, "mean_bond_length_angstrom": 2.11, "formation_energy_ev_per_atom": -1.765, "static_dielectric_constant": 16.656, "refractive_index": 2.205, "bulk_modulus_gpa": 125.602, "shear_modulus_gpa": 46.15, "electronic_dielectric_constant": 4.529, "hse06_gap_between_levels_at_gamma_ev": 1.866, "failures": [], "structure_from_the_learned_potential": {"cubic_cell_side_angstrom": 10.737, "positions_angstrom": {"In": [[2.98, 5.163, 0.271], [4.455, 4.62, 3.548], [6.269, 10.05, 0.142], [10.114, 6.168, 6.385], [7.58, 5.036, 8.773], [5.336, 7.206, 9.644], [0.915, 10.43, 8.496], [8.079, 1.873, 9.079], [10.508, 2.774, 6.776], [5.598, 10.381, 7.866], [9.079, 4.014, 1.216], [4.455, 7.871, 2.418], [6.063, 4.316, 0.908], [2.644, 4.838, 7.731], [10.59, 6.892, 9.799], [8.109, 0.575, 5.656], [8.216, 8.599, 7.73], [8.182, 4.582, 4.393]], "O": [[10.465, 10.538, 1.866], [4.452, 0.917, 3.775], [2.037, 3.901, 9.554], [1.38, 8.727, 6.507], [5.49, 0.619, 1.529], [10.0, 2.896, 8.844], [4.302, 6.566, 4.305], [1.558, 3.724, 6.401], [7.928, 8.731, 0.539], [4.546, 3.867, 10.383], [0.992, 6.402, 8.032], [3.376, 6.672, 6.582], [0.882, 6.25, 4.876], [4.223, 3.418, 7.748], [9.169, 9.132, 5.863], [10.444, 0.637, 7.006], [9.217, 4.282, 6.238], [2.909, 9.676, 1.783], [0.997, 9.047, 4.066], [2.78, 1.804, 0.397], [0.017, 2.782, 1.152], [9.246, 7.855, 2.859], [8.346, 6.567, 5.194], [6.735, 6.089, 10.612], [1.806, 1.446, 3.013], [9.862, 8.995, 8.982], [7.113, 2.381, 4.935], [2.34, 4.245, 3.263], [9.245, 5.938, 0.316], [3.776, 8.953, 4.338], [8.396, 2.201, 2.498], [3.989, 3.25, 5.075], [3.411, 6.445, 9.267], [4.441, 5.746, 1.682], [2.068, 9.058, 9.431], [1.086, 5.644, 0.838], [0.1, 8.349, 0.552], [8.008, 0.484, 10.579], [2.058, 0.729, 5.596], [7.467, 5.107, 2.355], [5.501, 3.115, 2.528], [8.945, 6.557, 8.182], [9.901, 4.724, 3.051], [7.097, 10.401, 4.061], [9.712, 0.386, 4.328], [2.136, 7.257, 2.736], [6.469, 8.853, 8.93], [6.552, 8.389, 5.988], [6.541, 7.728, 2.909], [0.082, 2.668, 4.54], [3.915, 9.406, 7.122], [5.186, 1.003, 6.371], [5.969, 6.152, 7.86], [10.727, 0.561, 10.094], [7.06, 3.193, 7.759], [6.101, 4.821, 5.29], [2.082, 1.482, 8.623], [7.691, 3.554, 10.401], [5.263, 0.881, 9.476], [7.68, 0.217, 7.623], [4.941, 8.482, 0.487]], "Sn": [[7.926, 8.388, 4.301], [5.618, 3.032, 6.318], [0.9, 5.574, 2.855], [1.076, 9.005, 2.102], [2.085, 2.712, 4.667], [10.379, 1.599, 2.834], [3.846, 10.61, 5.39], [5.527, 6.668, 5.983], [6.502, 1.434, 3.115], [2.368, 7.599, 4.842], [0.299, 10.199, 5.48], [3.465, 0.825, 1.99], [0.849, 2.353, 10.106], [7.949, 6.987, 1.525], [2.58, 7.912, 7.994], [9.515, 9.895, 0.131], [3.824, 2.274, 9.403]]}}, "structure_relaxed_by_dft": {"cubic_cell_side_angstrom": 10.729, "positions_angstrom": {"In": [[2.972, 5.157, 0.274], [4.449, 4.615, 3.534], [6.262, 10.036, 0.128], [10.106, 6.188, 6.381], [7.586, 5.03, 8.757], [5.331, 7.192, 9.636], [0.909, 10.429, 8.488], [8.079, 1.867, 9.073], [10.504, 2.787, 6.777], [5.612, 10.356, 7.836], [9.07, 4.008, 1.216], [4.45, 7.864, 2.409], [6.058, 4.312, 0.896], [2.641, 4.838, 7.731], [10.59, 6.873, 9.8], [8.113, 0.598, 5.651], [8.218, 8.594, 7.736], [8.166, 4.576, 4.397]], "O": [[10.456, 10.533, 1.864], [4.445, 0.919, 3.775], [1.998, 3.925, 9.547], [1.367, 8.711, 6.512], [5.486, 0.602, 1.527], [9.994, 2.904, 8.845], [4.295, 6.555, 4.295], [1.563, 3.727, 6.393], [7.925, 8.722, 0.538], [4.528, 3.841, 10.386], [0.99, 6.406, 8.026], [3.377, 6.672, 6.577], [0.876, 6.25, 4.868], [4.221, 3.412, 7.748], [9.182, 9.106, 5.865], [10.417, 0.652, 7.003], [9.212, 4.296, 6.246], [2.894, 9.67, 1.779], [1.019, 9.05, 4.069], [2.776, 1.799, 0.393], [0.021, 2.782, 1.157], [9.26, 7.85, 2.858], [8.337, 6.564, 5.184], [6.733, 6.076, 10.59], [1.807, 1.449, 3.015], [9.861, 9.002, 8.972], [7.109, 2.388, 4.927], [2.326, 4.246, 3.257], [9.244, 5.928, 0.324], [3.788, 8.94, 4.342], [8.387, 2.191, 2.49], [3.988, 3.249, 5.067], [3.403, 6.438, 9.262], [4.441, 5.742, 1.67], [2.073, 9.061, 9.436], [1.077, 5.648, 0.835], [0.099, 8.338, 0.547], [7.999, 0.478, 10.567], [2.045, 0.725, 5.599], [7.452, 5.103, 2.355], [5.494, 3.106, 2.518], [8.944, 6.557, 8.182], [9.884, 4.718, 3.059], [7.104, 10.395, 4.055], [9.708, 0.375, 4.322], [2.138, 7.249, 2.727], [6.466, 8.838, 8.928], [6.542, 8.396, 5.988], [6.54, 7.729, 2.908], [0.074, 2.667, 4.543], [3.906, 9.397, 7.122], [5.181, 1.004, 6.363], [5.968, 6.146, 7.85], [10.722, 0.569, 10.091], [7.053, 3.186, 7.756], [6.098, 4.823, 5.295], [2.084, 1.483, 8.606], [7.687, 3.54, 10.39], [5.262, 0.86, 9.456], [7.682, 0.212, 7.613], [4.935, 8.471, 0.486]], "Sn": [[7.926, 8.389, 4.297], [5.612, 3.031, 6.315], [0.884, 5.576, 2.851], [1.062, 8.991, 2.106], [2.083, 2.713, 4.666], [10.373, 1.598, 2.836], [3.833, 10.604, 5.386], [5.523, 6.668, 5.974], [6.5, 1.431, 3.103], [2.372, 7.589, 4.839], [0.291, 10.18, 5.491], [3.462, 0.823, 1.988], [0.854, 2.358, 10.103], [7.948, 6.981, 1.525], [2.575, 7.911, 7.995], [9.511, 9.89, 0.128], [3.829, 2.251, 9.391]]}}, "run_times": ["melt and quench on the learned potential PET-MAD-S 1.6, 6 runs (96 to 104 atoms): 10,281 to 15,500 s each on 4 vCPUs (AMD EPYC).", "r²SCAN response to a field in our DFT code, 4 runs (96 to 104 atoms): 29 to 34 s each on one H100."]}